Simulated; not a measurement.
{"material": "amorphous Ta₀.₉Al₀.₁O₂.₄ on GaAs", "family": "amorphous insulators on silicon, germanium and other cubic channels", "design": {"channel": "GaAs", "host": "Ta", "guest": "Al", "share": 0.1, "nitrogen": 0}, "what": "one periodic stack of amorphous Ta₀.₉Al₀.₁O₂.₄ and GaAs(001), with two interfaces", "formula": "Al4Ga48Ta34As40O103", "method": "A stack is periodic, with two abrupt interfaces on GaAs(001), and has no native oxide, interlayer, hydrogen or fixed charge. Both of the channel's faces end in Ga. The insulator has just enough extra anions to take the electrons of the faces' cut bonds. The insulator was melted and quenched between the faces by the learned potential PET-MAD, with every mass set to 25 u, under restraints that keep the channel whole, its back bonds free of anions, the anions apart and the film unpolarised. Then r²SCAN relaxed it for up to about eight steps at one k-point, with the channel's inner planes held, and lined up the two sides by the potentials at their atoms. The insulator's edges are medians over 6 cells of the glass alone, which PET-MAD quenched and r²SCAN relaxed. They are from PBE0 with 1/ε∞ of exact exchange, in one snapshot of PET-MAD's zero-point and 300 K vibrations. The channel's edges are HSE06's at r²SCAN's lattice, with the valence edge raised as spin–orbit coupling raises r²SCAN's. The code is our DFT code, but for the channel's lattice and spin–orbit shift and the glass's ε∞, which are VASP's.", "check_against_measurements": {"summary": "This method failed its check, against internal photoemission from one group on 12 channels and photoemission from seven groups on silicon. Between channels, a change in the insulator's conduction edge over the channel's valence edge was 0.68 eV off (root mean square), where 0.5 was allowed and predicting no change gives 0.70. A change of insulator was 0.69 eV off for electrons, against 0.64, and 0.87 for holes, against 0.92. Without silica, both were about twice as far off as predicting no change. Against internal photoemission, the conduction edges of insulators other than silica lay 0.5 eV too low on silicon, on average, and 0.5 eV too high on germanium. Barriers for holes were 0.7 eV too high on average, and Al₂O₃'s and HfO₂'s on silicon 0.9 to 2.3 eV too high. Nine of the alloy channels weren't compared, SiGe among them. The channel's gap, which the barrier for electrons subtracts, is unchecked, as are the density, the permittivity and the bonds.", "properties": {}}, "caveats": ["The potential feels no long-range field, and it sets where the ions near the interface end up, and so the interface's dipole. Melting eight pairs again in r²SCAN moved their mean barriers by up to 0.7 eV, and the standard errors leave that out.", "A stack has a gap if r²SCAN gives it over 0.3 eV at its one k-point. The others are averaged in, and the mean is unsound if they are the majority.", "By our own rule, a cell is partly crystallised if its cations' strongest Bragg peak is over half a perfect crystal's. Glassy ones have 0.15 to 0.4 of it, and some lie between.", "The hybrid's gaps of these glasses can miss those of real films by about 2 eV either way. Silica's is 9.9 eV against a measured 8.9 (Afanas'ev and Stesmans, 2000)."], "this_stack": {"electron_barrier_ev": 0.61, "hole_barrier_ev": 3.906, "r2scan_gap_at_one_k_point_ev": 1.126}, "mean_of_all_stacks": {"electron_barrier_ev": 1.259, "hole_barrier_ev": 3.256, "percent_with_a_gap": 100.0}, "partly_crystallised": false, "strongest_bragg_peak_of_the_cations": 0.376, "mean_atom_of_the_channel_faces": {"bonds_to_insulator_anions": 2.0, "bonds_to_insulator_cations": 0.062, "bonds_along_the_face": 0.0, "share_with_under_four_bonds": 0.0}, "largest_force_left_ev_angstrom": 0.096, "quench_ps": 14.1, "structure_from_learned_potential": {"lattice_angstrom": [[11.336, 0.0, 0.0], [0.0, 11.336, 0.0], [0.0, 0.0, 32.673]], "sites_fractional": [["Ga", 0.9395, 0.9528, 0.437], ["Ga", 0.3096, 0.3211, 0.4356], ["Ga", 0.0166, 0.5267, 0.4375], ["Ga", 0.215, 0.7527, 0.4401], ["Ga", 0.5169, 0.0167, 0.4289], ["Ga", 0.7203, 0.2314, 0.4346], ["Ga", 0.5181, 0.5278, 0.435], ["Ga", 0.7319, 0.7382, 0.4334], ["As", 0.1328, 0.3848, 0.3959], ["As", 0.3735, 0.1395, 0.3935], ["As", 0.1067, 0.8765, 0.3921], ["As", 0.3678, 0.6416, 0.3957], ["As", 0.6225, 0.3785, 0.391], ["As", 0.8672, 0.1206, 0.3946], ["As", 0.623, 0.8741, 0.388], ["As", 0.8733, 0.623, 0.391], ["Ga", 0.0016, 0.2501, 0.3512], ["Ga", 0.2463, 0.0021, 0.3502], ["Ga", 0.997, 0.7464, 0.347], ["Ga", 0.2522, 0.5091, 0.3495], ["Ga", 0.5015, 0.2521, 0.3471], ["Ga", 0.7497, 0.0009, 0.3469], ["Ga", 0.4934, 0.7513, 0.3478], ["Ga", 0.7528, 0.496, 0.348], ["As", 0.125, 0.125, 0.3036], ["As", 0.375, 0.375, 0.3036], ["As", 0.125, 0.625, 0.3036], ["As", 0.375, 0.875, 0.3036], ["As", 0.625, 0.125, 0.3036], ["As", 0.875, 0.375, 0.3036], ["As", 0.625, 0.625, 0.3036], ["As", 0.875, 0.875, 0.3036], ["Ga", 0.0, 0.0, 0.2602], ["Ga", 0.25, 0.25, 0.2602], ["Ga", 0.0, 0.5, 0.2602], ["Ga", 0.25, 0.75, 0.2602], ["Ga", 0.5, 0.0, 0.2602], ["Ga", 0.75, 0.25, 0.2602], ["Ga", 0.5, 0.5, 0.2602], ["Ga", 0.75, 0.75, 0.2602], ["As", 0.125, 0.375, 0.2169], ["As", 0.375, 0.125, 0.2169], ["As", 0.125, 0.875, 0.2169], ["As", 0.375, 0.625, 0.2169], ["As", 0.625, 0.375, 0.2169], ["As", 0.875, 0.125, 0.2169], ["As", 0.625, 0.875, 0.2169], ["As", 0.875, 0.625, 0.2169], ["Ga", 0.0, 0.25, 0.1735], ["Ga", 0.25, 0.0, 0.1735], ["Ga", 0.0, 0.75, 0.1735], ["Ga", 0.25, 0.5, 0.1735], ["Ga", 0.5, 0.25, 0.1735], ["Ga", 0.75, 0.0, 0.1735], ["Ga", 0.5, 0.75, 0.1735], ["Ga", 0.75, 0.5, 0.1735], ["As", 0.125, 0.125, 0.1301], ["As", 0.375, 0.375, 0.1301], ["As", 0.125, 0.625, 0.1301], ["As", 0.375, 0.875, 0.1301], ["As", 0.625, 0.125, 0.1301], ["As", 0.875, 0.375, 0.1301], ["As", 0.625, 0.625, 0.1301], ["As", 0.875, 0.875, 0.1301], ["Ga", 0.0031, 0.0026, 0.088], ["Ga", 0.2521, 0.2508, 0.0852], ["Ga", 0.994, 0.5102, 0.0873], ["Ga", 0.2442, 0.7527, 0.0864], ["Ga", 0.5024, 0.9985, 0.0863], ["Ga", 0.7496, 0.2509, 0.0879], ["Ga", 0.5055, 0.4959, 0.0867], ["Ga", 0.7492, 0.7459, 0.0853], ["As", 0.1203, 0.3872, 0.0477], ["As", 0.3957, 0.1323, 0.0408], ["As", 0.1336, 0.8954, 0.0429], ["As", 0.3745, 0.6208, 0.048], ["As", 0.6426, 0.3784, 0.0408], ["As", 0.876, 0.1272, 0.0466], ["As", 0.6198, 0.8655, 0.0432], ["As", 0.8774, 0.6309, 0.0375], ["Ga", 0.9911, 0.2668, 0.0061], ["Ga", 0.2929, 0.9907, 0.9972], ["Ga", 0.9798, 0.8011, 0.0035], ["Ga", 0.2655, 0.4889, 0.0045], ["Ga", 0.5582, 0.2269, 0.9966], ["Ga", 0.7565, 0.9918, 0.0076], ["Ga", 0.467, 0.7585, 0.002], ["Ga", 0.7818, 0.4781, 0.992], ["O", 0.8492, 0.6892, 0.5404], ["Ta", 0.1215, 0.6557, 0.9259], ["O", 0.831, 0.5778, 0.6922], ["O", 0.1145, 0.1709, 0.9876], ["Ta", 0.463, 0.0563, 0.621], ["O", 0.8618, 0.8935, 0.9766], ["Ta", 0.8665, 0.1223, 0.871], ["O", 0.6099, 0.0245, 0.6533], ["O", 0.1526, 0.7983, 0.6432], ["Ta", 0.9234, 0.3301, 0.6213], ["O", 0.4774, 0.7363, 0.8804], ["Ta", 0.079, 0.6261, 0.631], ["O", 0.4172, 0.4186, 0.4589], ["O", 0.9482, 0.7341, 0.627], ["O", 0.7779, 0.3083, 0.4809], ["O", 0.078, 0.9268, 0.5745], ["Ta", 0.3028, 0.2103, 0.5316], ["O", 0.6028, 0.3304, 0.8449], ["O", 0.0619, 0.779, 0.9553], ["Ta", 0.9579, 0.9237, 0.7352], ["O", 0.5688, 0.2878, 0.9434], ["Ta", 0.686, 0.0195, 0.7834], ["O", 0.7022, 0.7617, 0.9313], ["O", 0.3812, 0.9247, 0.6472], ["O", 0.5842, 0.6045, 0.6869], ["Ta", 0.1901, 0.2819, 0.8406], ["Ta", 0.0049, 0.6457, 0.5185], ["Ta", 0.7654, 0.8109, 0.5655], ["O", 0.6618, 0.0976, 0.9777], ["O", 0.8707, 0.8891, 0.7932], ["O", 0.2437, 0.2575, 0.4834], ["O", 0.2906, 0.082, 0.9478], ["O", 0.8519, 0.9209, 0.5962], ["Ta", 0.2266, 0.2499, 0.9544], ["O", 0.5655, 0.366, 0.6772], ["Ta", 0.9623, 0.8141, 0.8337], ["O", 0.9965, 0.48, 0.6277], ["O", 0.6152, 0.9361, 0.7346], ["O", 0.2379, 0.8606, 0.4837], ["O", 0.7263, 0.7997, 0.6784], ["O", 0.6721, 0.6723, 0.8514], ["Ta", 0.5923, 0.6482, 0.9143], ["O", 0.6257, 0.1139, 0.4611], ["O", 0.9316, 0.7599, 0.7337], ["O", 0.7827, 0.105, 0.8208], ["O", 0.9046, 0.7809, 0.8855], ["Ta", 0.7145, 0.9549, 0.6898], ["O", 0.2255, 0.5805, 0.96], ["O", 0.2409, 0.5637, 0.6243], ["O", 0.3877, 0.548, 0.7248], ["Ta", 0.5358, 0.4607, 0.7212], ["Al", 0.0814, 0.0396, 0.8258], ["O", 0.975, 0.4953, 0.753], ["O", 0.2637, 0.3387, 0.5688], ["O", 0.9919, 0.5569, 0.9199], ["O", 0.1223, 0.8808, 0.8239], ["O", 0.3597, 0.7741, 0.8097], ["Ta", 0.7655, 0.2879, 0.5359], ["Ta", 0.0074, 0.8981, 0.6235], ["O", 0.2626, 0.3291, 0.6619], ["Ta", 0.3619, 0.0717, 0.8899], ["O", 0.3104, 0.9241, 0.8777], ["Ta", 0.713, 0.6375, 0.6561], ["O", 0.0241, 0.8095, 0.512], ["O", 0.2245, 0.0701, 0.5387], ["O", 0.1152, 0.8878, 0.7226], ["O", 0.4413, 0.1347, 0.8432], ["Al", 0.6521, 0.0885, 0.9235], ["O", 0.5454, 0.495, 0.8912], ["O", 0.8068, 0.0346, 0.7371], ["O", 0.4605, 0.177, 0.5248], ["O", 0.0067, 0.1902, 0.8282], ["O", 0.8971, 0.3676, 0.9716], ["O", 0.0302, 0.0244, 0.4796], ["O", 0.9968, 0.6776, 0.8058], ["O", 0.3645, 0.8602, 0.9807], ["O", 0.3086, 0.1339, 0.6207], ["O", 0.3293, 0.3453, 0.9845], ["O", 0.4825, 0.3522, 0.7608], ["O", 0.5037, 0.6558, 0.961], ["O", 0.6907, 0.4592, 0.7458], ["O", 0.7131, 0.1347, 0.5387], ["Ta", 0.1867, 0.1701, 0.6625], ["O", 0.4657, 0.4514, 0.6109], ["Ta", 0.2454, 0.9059, 0.6806], ["O", 0.8353, 0.8454, 0.4574], ["O", 0.3411, 0.3382, 0.8272], ["Ta", 0.9702, 0.3879, 0.9106], ["O", 0.9715, 0.9903, 0.8621], ["O", 0.0812, 0.62, 0.5679], ["O", 0.6141, 0.903, 0.818], ["O", 0.9115, 0.33, 0.562], ["O", 0.7156, 0.4942, 0.6259], ["O", 0.2017, 0.6459, 0.7676], ["O", 0.2749, 0.2404, 0.8967], ["Al", 0.2535, 0.8144, 0.8463], ["O", 0.1155, 0.6419, 0.4668], ["Ta", 0.841, 0.4341, 0.724], ["O", 0.7779, 0.9975, 0.9066], ["O", 0.1153, 0.3651, 0.9446], ["Ta", 0.6167, 0.3538, 0.6164], ["O", 0.8191, 0.4042, 0.8871], ["O", 0.6387, 0.3746, 0.557], ["O", 0.7621, 0.2636, 0.6157], ["O", 0.0893, 0.6166, 0.6905], ["O", 0.2115, 0.1108, 0.8406], ["O", 0.7221, 0.2005, 0.8951], ["O", 0.4963, 0.9988, 0.5707], ["Ta", 0.6539, 0.3746, 0.9031], ["O", 0.1137, 0.0118, 0.6512], ["O", 0.9527, 0.5109, 0.4903], ["O", 0.0337, 0.049, 0.7717], ["O", 0.5237, 0.214, 0.616], ["O", 0.8687, 0.3422, 0.6784], ["O", 0.0824, 0.2094, 0.7105], ["O", 0.8763, 0.2922, 0.7585], ["Ta", 0.1262, 0.9413, 0.5141], ["Ta", 0.4928, 0.266, 0.8117], ["Ta", 0.5505, 0.7495, 0.8281], ["Ta", 0.0457, 0.6417, 0.7463], ["O", 0.699, 0.5061, 0.9441], ["O", 0.0877, 0.3893, 0.8669], ["O", 0.0475, 0.2275, 0.6285], ["O", 0.1852, 0.7068, 0.8766], ["O", 0.6799, 0.7294, 0.6043], ["O", 0.1451, 0.3139, 0.784], ["O", 0.3388, 0.8049, 0.7172], ["O", 0.5199, 0.6592, 0.7786], ["O", 0.2715, 0.0672, 0.6992], ["O", 0.5095, 0.0436, 0.9127], ["O", 0.6267, 0.6326, 0.4559], ["O", 0.9589, 0.2146, 0.9072], ["O", 0.5812, 0.1422, 0.7804], ["O", 0.4786, 0.9579, 0.481], ["Al", 0.8213, 0.8535, 0.924], ["Ta", 0.3605, 0.687, 0.7557], ["Ta", 0.0217, 0.2211, 0.7638], ["O", 0.6706, 0.8995, 0.5313], ["Ta", 0.3097, 0.4186, 0.6165], ["Ta", 0.574, 0.0402, 0.5163], ["O", 0.9043, 0.9488, 0.6785]]}, "structure_after_r2scan": {"lattice_angstrom": [[11.336, 0.0, 0.0], [0.0, 11.336, 0.0], [0.0, 0.0, 32.673]], "sites_fractional": [["Ga", 0.9394, 0.9494, 0.4352], ["Ga", 0.3092, 0.3155, 0.4336], ["Ga", 0.019, 0.5207, 0.4338], ["Ga", 0.2138, 0.7479, 0.4383], ["Ga", 0.5159, 0.0106, 0.4256], ["Ga", 0.7164, 0.2255, 0.4347], ["Ga", 0.5163, 0.5232, 0.4333], ["Ga", 0.7316, 0.7354, 0.432], ["As", 0.1339, 0.3801, 0.3938], ["As", 0.3726, 0.136, 0.3924], ["As", 0.1061, 0.8749, 0.3911], ["As", 0.3669, 0.6397, 0.3949], ["As", 0.623, 0.3747, 0.3906], ["As", 0.8672, 0.1202, 0.3947], ["As", 0.6239, 0.8707, 0.3861], ["As", 0.874, 0.6204, 0.3901], ["Ga", 0.0003, 0.2483, 0.3504], ["Ga", 0.2452, 0.0002, 0.3496], ["Ga", 0.996, 0.7453, 0.3464], ["Ga", 0.2522, 0.5076, 0.3487], ["Ga", 0.5008, 0.2506, 0.3467], ["Ga", 0.7503, 0.0012, 0.3466], ["Ga", 0.4923, 0.7489, 0.3469], ["Ga", 0.7513, 0.4947, 0.3475], ["As", 0.125, 0.125, 0.3036], ["As", 0.375, 0.375, 0.3036], ["As", 0.125, 0.625, 0.3036], ["As", 0.375, 0.875, 0.3036], ["As", 0.625, 0.125, 0.3036], ["As", 0.875, 0.375, 0.3036], ["As", 0.625, 0.625, 0.3036], ["As", 0.875, 0.875, 0.3036], ["Ga", 0.0, 0.0, 0.2602], ["Ga", 0.25, 0.25, 0.2602], ["Ga", 0.0, 0.5, 0.2602], ["Ga", 0.25, 0.75, 0.2602], ["Ga", 0.5, 0.0, 0.2602], ["Ga", 0.75, 0.25, 0.2602], ["Ga", 0.5, 0.5, 0.2602], ["Ga", 0.75, 0.75, 0.2602], ["As", 0.125, 0.375, 0.2169], ["As", 0.375, 0.125, 0.2169], ["As", 0.125, 0.875, 0.2169], ["As", 0.375, 0.625, 0.2169], ["As", 0.625, 0.375, 0.2169], ["As", 0.875, 0.125, 0.2169], ["As", 0.625, 0.875, 0.2169], ["As", 0.875, 0.625, 0.2169], ["Ga", 0.0, 0.25, 0.1735], ["Ga", 0.25, 0.0, 0.1735], ["Ga", 0.0, 0.75, 0.1735], ["Ga", 0.25, 0.5, 0.1735], ["Ga", 0.5, 0.25, 0.1735], ["Ga", 0.75, 0.0, 0.1735], ["Ga", 0.5, 0.75, 0.1735], ["Ga", 0.75, 0.5, 0.1735], ["As", 0.125, 0.125, 0.1301], ["As", 0.375, 0.375, 0.1301], ["As", 0.125, 0.625, 0.1301], ["As", 0.375, 0.875, 0.1301], ["As", 0.625, 0.125, 0.1301], ["As", 0.875, 0.375, 0.1301], ["As", 0.625, 0.625, 0.1301], ["As", 0.875, 0.875, 0.1301], ["Ga", 0.0054, 0.0001, 0.0879], ["Ga", 0.2533, 0.2496, 0.0848], ["Ga", 0.996, 0.5071, 0.0869], ["Ga", 0.2461, 0.7499, 0.0864], ["Ga", 0.5044, 0.9959, 0.0861], ["Ga", 0.7515, 0.2483, 0.0873], ["Ga", 0.5056, 0.4949, 0.086], ["Ga", 0.7502, 0.7428, 0.0854], ["As", 0.1221, 0.385, 0.0456], ["As", 0.395, 0.1263, 0.0391], ["As", 0.1334, 0.8886, 0.042], ["As", 0.372, 0.6164, 0.0456], ["As", 0.6413, 0.371, 0.0386], ["As", 0.8763, 0.1203, 0.0456], ["As", 0.6196, 0.8597, 0.0424], ["As", 0.875, 0.622, 0.0366], ["Ga", 0.9954, 0.2565, 0.006], ["Ga", 0.2927, 0.9791, 0.9969], ["Ga", 0.9778, 0.7901, 0.0044], ["Ga", 0.2658, 0.4845, 0.0003], ["Ga", 0.5604, 0.2146, 0.995], ["Ga", 0.7592, 0.9815, 0.0064], ["Ga", 0.4681, 0.7533, 0.0005], ["Ga", 0.7837, 0.4648, 0.9902], ["O", 0.8459, 0.6774, 0.5353], ["Ta", 0.1145, 0.6441, 0.9228], ["O", 0.834, 0.5537, 0.6892], ["O", 0.1173, 0.1603, 0.9862], ["Ta", 0.4585, 0.0348, 0.6197], ["O", 0.8608, 0.8784, 0.975], ["Ta", 0.8665, 0.0971, 0.8668], ["O", 0.612, 0.9966, 0.6471], ["O", 0.1463, 0.7797, 0.6398], ["Ta", 0.9196, 0.311, 0.619], ["O", 0.479, 0.7066, 0.8759], ["Ta", 0.0758, 0.6076, 0.6282], ["O", 0.415, 0.4137, 0.4568], ["O", 0.9408, 0.7136, 0.625], ["O", 0.7641, 0.3007, 0.4826], ["O", 0.0711, 0.9119, 0.5734], ["Ta", 0.3011, 0.2005, 0.5288], ["O", 0.608, 0.3171, 0.8407], ["O", 0.0603, 0.7571, 0.9568], ["Ta", 0.9574, 0.8986, 0.7365], ["O", 0.5744, 0.2692, 0.9403], ["Ta", 0.6652, 0.9946, 0.7801], ["O", 0.7043, 0.7447, 0.925], ["O", 0.3745, 0.9025, 0.6444], ["O", 0.5901, 0.5856, 0.6827], ["Ta", 0.2045, 0.2744, 0.8405], ["Ta", 0.0032, 0.6339, 0.5155], ["Ta", 0.7602, 0.7937, 0.5626], ["O", 0.6651, 0.0862, 0.9758], ["O", 0.9119, 0.8642, 0.7944], ["O", 0.2417, 0.2501, 0.4811], ["O", 0.2924, 0.0688, 0.9455], ["O", 0.8458, 0.9022, 0.5946], ["Ta", 0.2321, 0.2377, 0.9541], ["O", 0.5829, 0.3512, 0.6794], ["Ta", 0.9948, 0.7848, 0.8368], ["O", 0.9973, 0.4586, 0.625], ["O", 0.6018, 0.9237, 0.728], ["O", 0.2364, 0.8551, 0.4821], ["O", 0.7245, 0.7776, 0.6759], ["O", 0.676, 0.6397, 0.8457], ["Ta", 0.5939, 0.6278, 0.9136], ["O", 0.6237, 0.1027, 0.4589], ["O", 0.9223, 0.7349, 0.7323], ["O", 0.7636, 0.0538, 0.8211], ["O", 0.916, 0.7618, 0.8864], ["Ta", 0.7137, 0.9325, 0.6862], ["O", 0.2278, 0.5676, 0.9524], ["O", 0.2383, 0.5497, 0.6212], ["O", 0.3853, 0.5289, 0.7165], ["Ta", 0.5389, 0.4527, 0.7212], ["Al", 0.0765, 0.0217, 0.8218], ["O", 0.9739, 0.4671, 0.7491], ["O", 0.2713, 0.3269, 0.5678], ["O", 0.9932, 0.5381, 0.9174], ["O", 0.1391, 0.8733, 0.818], ["O", 0.3585, 0.7419, 0.8061], ["Ta", 0.7548, 0.271, 0.5372], ["Ta", 0.0005, 0.8795, 0.6221], ["O", 0.2541, 0.3105, 0.6598], ["Ta", 0.3667, 0.058, 0.8897], ["O", 0.3211, 0.911, 0.8733], ["Ta", 0.72, 0.6158, 0.6522], ["O", 0.0243, 0.7971, 0.5087], ["O", 0.2205, 0.0624, 0.5371], ["O", 0.1109, 0.8539, 0.7207], ["O", 0.4301, 0.1291, 0.8409], ["Al", 0.658, 0.0779, 0.9219], ["O", 0.5449, 0.4756, 0.8887], ["O", 0.7999, 0.9962, 0.7391], ["O", 0.4576, 0.1632, 0.5205], ["O", 0.9723, 0.1592, 0.8218], ["O", 0.9001, 0.3536, 0.9685], ["O", 0.0279, 0.0162, 0.4792], ["O", 0.0043, 0.6521, 0.8035], ["O", 0.3703, 0.8557, 0.9766], ["O", 0.3041, 0.1136, 0.6208], ["O", 0.3329, 0.3413, 0.9813], ["O", 0.4819, 0.3379, 0.7581], ["O", 0.5059, 0.6465, 0.9595], ["O", 0.6932, 0.4522, 0.7471], ["O", 0.7093, 0.1151, 0.5359], ["Ta", 0.1798, 0.1523, 0.661], ["O", 0.4662, 0.4339, 0.6152], ["Ta", 0.2398, 0.8858, 0.6788], ["O", 0.8325, 0.8454, 0.4555], ["O", 0.348, 0.3415, 0.8249], ["Ta", 0.9697, 0.3659, 0.9093], ["O", 0.9813, 0.9687, 0.8623], ["O", 0.0761, 0.6063, 0.5657], ["O", 0.6014, 0.8643, 0.8095], ["O", 0.9049, 0.3162, 0.5602], ["O", 0.7234, 0.4705, 0.6227], ["O", 0.1984, 0.6132, 0.762], ["O", 0.2823, 0.2283, 0.8954], ["Al", 0.2615, 0.803, 0.8424], ["O", 0.1162, 0.6333, 0.4634], ["Ta", 0.8354, 0.4102, 0.722], ["O", 0.7794, 0.9799, 0.9053], ["O", 0.1189, 0.3477, 0.9409], ["Ta", 0.614, 0.3325, 0.6179], ["O", 0.8206, 0.3893, 0.8848], ["O", 0.6234, 0.3522, 0.5583], ["O", 0.7579, 0.2397, 0.6115], ["O", 0.083, 0.5974, 0.6874], ["O", 0.1968, 0.1067, 0.838], ["O", 0.7243, 0.1839, 0.89], ["O", 0.4855, 0.9874, 0.5678], ["Ta", 0.6565, 0.358, 0.9], ["O", 0.1084, 0.9917, 0.6499], ["O", 0.9543, 0.5005, 0.4862], ["O", 0.0444, 0.0336, 0.7659], ["O", 0.5186, 0.1948, 0.619], ["O", 0.8598, 0.3199, 0.675], ["O", 0.0805, 0.1978, 0.7085], ["O", 0.8672, 0.2663, 0.7541], ["Ta", 0.1235, 0.9316, 0.513], ["Ta", 0.4934, 0.2549, 0.8093], ["Ta", 0.5501, 0.7085, 0.8234], ["Ta", 0.0378, 0.6176, 0.7436], ["O", 0.6998, 0.4912, 0.9414], ["O", 0.0872, 0.3688, 0.864], ["O", 0.0435, 0.2059, 0.6256], ["O", 0.1585, 0.7126, 0.8704], ["O", 0.6796, 0.7059, 0.6009], ["O", 0.1398, 0.2918, 0.7851], ["O", 0.334, 0.783, 0.7146], ["O", 0.5131, 0.6153, 0.7734], ["O", 0.2634, 0.0444, 0.6978], ["O", 0.5159, 0.0319, 0.9092], ["O", 0.6257, 0.6287, 0.4529], ["O", 0.9564, 0.1957, 0.9028], ["O", 0.57, 0.1254, 0.7773], ["O", 0.4776, 0.9444, 0.4769], ["Al", 0.8249, 0.8375, 0.9225], ["Ta", 0.3529, 0.6601, 0.7513], ["Ta", 0.0176, 0.2043, 0.7622], ["O", 0.6606, 0.8814, 0.5299], ["Ta", 0.3089, 0.4042, 0.6166], ["Ta", 0.569, 0.0254, 0.5136], ["O", 0.9011, 0.9307, 0.678]]}, "definitions": "The barrier for holes is the channel's valence edge less the insulator's, and that for electrons is the insulator's conduction edge less the channel's. By our own rule, the glass's valence edge passes over one filled level for every 20 anions, which in oxides usually puts it 0.2 to 0.7 eV under the highest, and with nitrogen can put it further. Its conduction edge passes over up to as many empty levels that are spread over fewer than ten atoms.", "run_times": ["r²SCAN and HSE06 on the channel's crystal in our DFT code (8 atoms): 46 s on 16 vCPUs (Intel Xeon).", "melt, quench and vibrations of the glass with PET-MAD, 6 runs (102 atoms): 797 to 1,451 s each on 4 vCPUs (AMD EPYC, Intel Xeon).", "r²SCAN relaxation of the glass in our DFT code, 6 runs (102 atoms): 92 to 294 s each on 16 vCPUs (AMD EPYC).", "levels of the glass in our DFT code, once with HSE06 and twice with dielectric-dependent PBE0, 6 runs (102 atoms): 207 to 438 s each on 16 vCPUs (AMD EPYC, Intel Xeon).", "melt and quench of the insulator on the channel with PET-MAD, 10 runs (229 atoms): 661 to 1,435 s each on 16 vCPUs (AMD EPYC, Intel Xeon).", "r²SCAN relaxation of the stack in our DFT code, 10 runs (229 atoms): 190 to 694 s each on 16 vCPUs (AMD EPYC, Intel Xeon)."]}